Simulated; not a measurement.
{"formula": "TiSn6F16", "space_group": "C2/c", "property": "band gap", "method": {"name": "HSE06, without phonons or spin–orbit coupling, but for the values that name the coupling", "program": "dft", "known_error": "We have no test on such crystals, and in our tests on other compounds of early transition metals HSE06 was usually wider than the measured gap, mostly an edge of absorption, by 0.4 to 1.0 eV."}, "notes": ["HSE06's band edges were sought on its k-mesh, at points where the ground state's bands lie at or near their edges, and where its own levels pointed to a narrower gap. So a place that symmetry doesn't fix is usually taken from those bands, and is only rough.", "The change that spin–orbit coupling makes to the gap is from HSE06 made self-consistent with it.", "Coordinates of k are in the reciprocal axes of the conventional cell."], "structure": {"cell": {"a": 17.811, "b": 7.586, "c": 10.885, "beta": 90.97}, "sites": [["Ti", "4e", 0, 0.1709, 0.25], ["Sn", "8f", 0.0702, 0.331, 0.8929], ["Sn", "8f", 0.1437, 0.1048, 0.5295], ["Sn", "8f", 0.2073, 0.4103, 0.179], ["F", "8f", 0.0419, 0.1671, 0.093], ["F", "8f", 0.068, 0.346, 0.3008], ["F", "8f", 0.069, 0.0023, 0.797], ["F", "8f", 0.1307, 0.4947, 0.0116], ["F", "8f", 0.1504, 0.3594, 0.7504], ["F", "8f", 0.1607, 0.1593, 0.9541], ["F", "8f", 0.2202, 0.0068, 0.6575], ["F", "8f", 0.235, 0.1319, 0.4053]], "relaxed_in": "r²SCAN+rVV10", "starting_structure": "a calculated one from the Materials Project"}, "values": {"band_gap_eV": 3.54, "gap_type": "indirect, but nearly direct", "valence_top_at": "near k = (1, 0.33, 0)", "conduction_bottom_at": "near k = (0.92, 0, −0.42)", "least_direct_gap_eV": 3.55, "least_direct_gap_at": "near k = (1, 0.4, 0)", "band_gap_with_spin_orbit_eV": 3.54, "least_direct_gap_with_spin_orbit_eV": 3.55}, "ground_state": {"method": "r²SCAN+rVV10", "program": "dft", "energy_above_hull_meV_per_atom": 0, "band_gap_eV": 2.61, "band_gap_with_spin_orbit_eV": 2.6, "magnetic_order": "none"}, "run_times": {"this_property": ["HSE06 single point with band energies, 2 runs (46 atoms): 37 s (9 k-points, bands at 2 k-points) and 1.7 min (18 k-points, bands at 7 k-points) on 32 vCPUs (AMD EPYC).", "HSE06+SOC single point with band energies (46 atoms, 9 k-points, bands at 2 k-points): 7.4 min on 32 vCPUs (AMD EPYC).", "Together these used 5.2 vCPU-hours."]}}